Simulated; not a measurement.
{"formula": "SrPdSi", "space_group": "P2_13", "property": "surface energy and work function", "of": {"face": "(1 1 0)", "termination": "Sr, with SrPdSi at 1.20 Å beneath it as cut"}, "method": {"name": "r²SCAN on a slab", "program": "dft", "known_error": "In our r²SCAN tests, work functions were 0.2 eV too low on average and up to 0.7 (37 faces of 16 crystals), and five elements' mean surface energies within 21% of measurement; compounds' are untested."}, "notes": ["The surface stress is rough: in our test on one face of a metal, it went from 0.8 to 1.9 N/m with the mesh and the thickness.", "The cut isn't flat, but goes round some atoms.", "The cut breaks 13.3 Sr–Pd (3.16 to 3.34 Å), 13.3 Sr–Sr (4.00 Å), 6.6 Sr–Si (3.35 Å) and 3.3 Pd–Si (2.35 Å) bonds per nm², for the two new faces together.", "The slab is bare and stoichiometric. A learned potential (PET-OMat) chose its cut and starting positions, from which r²SCAN relaxed it. A reconstruction may have been missed, and no other thickness was tried."], "caution": "The crystal's structure or ground state is in some doubt; see the notes after the results.", "structure": {"cell": {"a": 6.527}, "sites": [["Sr", "4a", 0.1196, 0.1196, 0.1196], ["Pd", "4a", 0.8404, 0.8404, 0.8404], ["Si", "4a", 0.4117, 0.4117, 0.4117]], "relaxed_in": "r²SCAN", "starting_structure": "a calculated one from the Materials Project", "slab": {"atoms": 36, "thickness_A": 13.8, "surface_cell": {"a": 6.53, "b": 9.23, "gamma": 90.0}}}, "values": {"surface_energy_J_per_m2": 1.09, "work_function_eV": 2.53, "tensile_surface_stress_averaged_over_directions_N_per_m": 0.5, "outer_atoms_move_out_from_slab_middle_A": {"Sr": -0.27}}, "ground_state": {"method": "r²SCAN", "program": "dft", "energy_above_hull_meV_per_atom": 0, "magnetic_order": "none"}, "notes_on_the_results": {"notes": ["The remaining notes are on the crystal's structure and ground state.", "Learned potentials relaxed some other structures of this formula and put them higher, and DFT didn't calculate them, so one may still be lower."]}, "run_times": {"this_property": ["The learned potential PET-OMat, first guess at the structure, which DFT may not use (12 atoms): 12 s on 4 vCPUs (AMD EPYC).", "The learned potential PET-OMat, screening and relaxations of candidate slabs, 4 runs (at most 112 atoms): from 65 s (1 face) to 4.6 min (9 faces) on 16 vCPUs (AMD EPYC), summing to 8.8 min.", "r²SCAN relaxation in a fixed cell, 5 runs (cell with vacuum): from 39 s (36 atoms, 16 k-points, 5 steps) to 4.1 min (72 atoms, 12 k-points, 5 steps) on 16 vCPUs, summing to 8.6 min.", "r²SCAN single point, 8 runs: from 33 s (12 atoms, 810 k-points) to 4.2 min (72 atoms, 24 k-points, cell with vacuum) on 16 vCPUs (AMD EPYC), summing to 12 min.", "r²SCAN single point (12 atoms, 648 k-points): 72 s on 4 vCPUs (AMD EPYC).", "Together these used 7.9 vCPU-hours.", "These runs were for 5 cuts of its faces together."]}}